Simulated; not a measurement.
{"formula": "Zr2NiCu", "space_group": "Pm", "property": "Bader charges", "method": {"name": "r²SCAN, with Bader's analysis of the density", "program": "our DFT code", "known_error": "In our tests on over 100 crystals, our DFT code's and VASP's mean charges of an element differed by 0.01 e in the median, and by about 0.3 e at most, in perchlorates, where our DFT code's match a calculation with all the electrons."}, "notes": ["A Bader charge is not an oxidation state: in a salt it's usually smaller, and in an alloy it also counts how the atoms share the space.", "Our own script averages the atoms' charges, and gives any maximum of the density on a bond between two like atoms of a non-metal or metalloid to those atoms.", "Electrons between the atoms, as in an electride, count as an atom's unless the density has a maximum there."], "caution": "The crystal's structure or ground state is in some doubt; see the notes after the results.", "values": {"mean_charges_e": {"Zr": 1.4, "Ni": -1.46, "Cu": -1.34}, "mean_basin_volumes_Å3": {"Zr": 15.4, "Ni": 18.9, "Cu": 18.5}}, "structure": {"cell": {"a": 3.311, "b": 4.113, "c": 5.135, "beta": 103.19}, "sites": [["Zr", "1a", 0, 0, 0], ["Zr", "1b", 0.2449, 0.5, 0.5651], ["Ni", "1a", 0.6903, 0, 0.4372], ["Cu", "1b", 0.5606, 0.5, 0.1271]], "relaxed_in": "r²SCAN", "starting_structure": "a calculated one from the Alexandria database"}, "ground_state": {"method": "r²SCAN", "program": "our DFT code", "energy_above_hull_meV_per_atom": 32, "magnetic_order": "ferromagnetic", "kind_of_order_is_decided_in_this_method": false}, "notes_on_the_results": {"notes": ["The remaining notes are on the crystal's structure and ground state.", "Another structure of this formula, one from Alexandria in space group P2_1/m, lies 16 meV per atom below the crystal.", "The magnetic order is undecided, since the lowest states are too close to rank with confidence. DFT often gives a metal weak moments that the real one lacks, so this one's may not be real."]}, "run_times": {"this_property": ["Our DFT code, r²SCAN single point with Bader charges (4 atoms, 2,992 k-points, spin-polarised): 77 s on 16 vCPUs (AMD EPYC)."]}}